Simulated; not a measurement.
{"formula": "Pd5Pt3", "space_group": "I-4m2", "property": "magnetic ordering temperature, exchange couplings and magnons", "method": {"name": "r²SCAN linear response, with a classical Monte Carlo", "program": "The DFT code and UppASD 6.0.2"}, "notes": ["The spins are turned slightly, with all the electrons free to relax, and the energy is mapped on E = −Σ J e·e over pairs of unit vectors, so a positive J favours parallel spins.", "The Curie–Weiss temperature is much rougher than an ordering temperature, and can have the wrong sign where couplings compete.", "A coupling's neighbours are the number of such pairs that an atom of its first site has, on average.", "An element's sites are numbered as they come in the structure.", "The values leave out spin–orbit coupling.", "The remaining notes are on the crystal's structure and ground state.", "The magnetic orders were compared without spin–orbit coupling, which is strong on Pt, and can change which is lowest."], "caution": "Some of these results are doubtful; see the notes after them.", "values": {"curie_temperature_K": 215, "mean_field_temperature_K": 272, "curie_weiss_temperature_K": 272, "model_keeps_the_order": true, "magnon_bandwidth_meV": 650, "spin_wave_stiffness_meV_Å2": 611, "exchange_stiffness_pJ_per_m": 5.3, "mean_spins_with_what_they_induce_μB": {"Pd1": 0.3, "Pd2": 0.31, "Pd3": 0.3, "Pt1": 0.36, "Pt2": 0.37}, "chief_couplings": [{"pair": "Pd2–Pt2", "distance_Å": 2.75, "neighbours": 2, "J_meV": 6.6}, {"pair": "Pd2–Pt2", "distance_Å": 2.77, "neighbours": 2, "J_meV": 7.8}, {"pair": "Pd1–Pd3", "distance_Å": 2.76, "neighbours": 4, "J_meV": 1.7}, {"pair": "Pd3–Pt1", "distance_Å": 2.76, "neighbours": 2, "J_meV": 6.1}, {"pair": "Pd2–Pd3", "distance_Å": 2.77, "neighbours": 2, "J_meV": 3.6}, {"pair": "Pd1–Pt2", "distance_Å": 2.77, "neighbours": 4, "J_meV": 6.0}, {"pair": "Pt1–Pt2", "distance_Å": 2.77, "neighbours": 4, "J_meV": 8.2}, {"pair": "Pd3–Pt2", "distance_Å": 2.78, "neighbours": 4, "J_meV": 6.9}, {"pair": "Pd1–Pt1", "distance_Å": 2.78, "neighbours": 4, "J_meV": 5.1}]}, "structure": {"cell": {"a": 3.925, "c": 15.618}, "sites": [["Pd", "2a", 0, 0, 0], ["Pd", "4e", 0, 0, 0.2508], ["Pd", "4f", 0, 0.5, 0.1244], ["Pt", "2b", 0, 0, 0.5], ["Pt", "4f", 0, 0.5, 0.6255]], "relaxed_in": "r²SCAN", "starting_structure": "a calculated one from the Alexandria database"}, "ground_state": {"method": "r²SCAN", "program": "dft", "energy_above_hull_meV_per_atom": 10, "magnetic_order": "ferromagnetic", "kind_of_order_is_decided_in_this_method": false}, "notes_on_the_results": {"notes": ["In this calculation it is a metal.", "All of one atom's couplings add up to: Pd1 +60.4, Pd2 +67.7, Pd3 +61.8, Pt1 +75.4, Pt2 +81.6 meV. The model fades them out between 12 and 24 Å, and each sum is of the faded ones, though the chief couplings are given whole. Couplings that aren't listed change these sums markedly.", "In the model this order is stable against every small turn, so no spiral, canting or other order lies lower.", "Moments this small change their size as they turn, which the model leaves out, so the temperatures may be wrong by a factor of two or more. Couplings that oppose this order cancel 34% of those that favour it. The Monte Carlo's figure is sensitive to errors in that share.", "The magnons are from linear spin-wave theory without anisotropy. Their stiffness is the geometric mean of three principal values that run from 450 to 710 meV Å². The higher magnons would be broadened by the electrons' spin flips. The model holds these small moments at a fixed size, so its magnons may be far off.", "The response is on a k-mesh of 1,125 points, with a smearing of 0.1 eV.", "A metal's distant couplings converge slowly. In our test on 142 metals of up to 16 atoms, by the force theorem, a k-mesh 1.5 times as fine, with the couplings faded out by 36 Å, changed the mean-field temperature by a median 1%. It changed those stiffnesses and magnon speeds that we would give as values by a median 3%, and one in ten by over 14%, and it reversed the order's stability against small turns in 9 of the metals.", "The remaining notes are on the crystal's structure and ground state.", "The crystal lies 10 meV per atom above another structure of this formula, one from Alexandria in space group R-3m.", "The magnetic order is undecided, since the lowest states are too close to rank with confidence. DFT often gives a metal weak moments that the real one lacks, so this one's may not be real.", "Spin–orbit coupling takes the ground state's largest spin moment from 0.38 to 0.18 μB."]}, "run_times": {"this_property": ["r²SCAN single point (8 atoms, 147 k-points, spin-polarised, light settings): 16 s on 4 vCPUs (Intel Xeon).", "r²SCAN single point with exchange couplings (8 atoms, 1,125 k-points, spin-polarised): 23 min on 16 vCPUs (Intel Xeon).", "UppASD, classical Heisenberg Monte Carlo temperature scan with the model's ground state and spin waves (8 spins and 15,432 couplings per cell, supercells of some thousands of spins): 16 min on 4 vCPUs (Intel Xeon).", "Together these used 7.1 vCPU-hours."]}}